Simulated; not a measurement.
{"formula": "Na2Pd3O4", "space_group": "Immm", "property": "band gap", "method": {"name": "HSE06, without phonons or spin–orbit coupling, but for the values that name the coupling", "program": "dft", "known_error": "We have no test on such crystals, and in our tests on nine compounds of Pd, Pt or Ir without moments, none an oxide, fluoride or chloride, HSE06 missed the measured gap by 0.3 eV on average, either way."}, "notes": ["HSE06's band edges were sought on its k-mesh, at points where the ground state's bands lie at or near their edges, and where its own levels pointed to a narrower gap. So a place that symmetry doesn't fix is usually taken from those bands, and is only rough.", "Coordinates of k are in the reciprocal axes of the conventional cell."], "structure": {"cell": {"a": 3.056, "b": 5.467, "c": 13.136}, "sites": [["Na", "4i", 0, 0, 0.2018], ["Pd", "2b", 0, 0.5, 0.5], ["Pd", "4j", 0.5, 0, 0.3932], ["O", "8l", 0, 0.2464, 0.3842]], "relaxed_in": "r²SCAN", "starting_structure": "a calculated one from the Materials Project"}, "values": {"band_gap_eV": 1.98, "gap_type": "indirect, but nearly direct", "valence_top_at": "zone-boundary point k = (0.5, 0, 0.5)", "conduction_bottom_at": "near k = (0.28, 0.5, 0)", "least_direct_gap_eV": 2.01, "least_direct_gap_at": "zone-boundary point k = (0.5, 0, 0.5)", "band_gap_with_spin_orbit_eV": 1.98}, "ground_state": {"method": "r²SCAN", "program": "dft", "energy_above_hull_meV_per_atom": 0, "band_gap_eV": 0.58, "magnetic_order": "none"}, "notes_on_the_results": {"notes": ["Spin–orbit coupling doesn't change the gap in r²SCAN on this structure, and so is taken not to change HSE06's."]}, "run_times": {"this_property": ["HSE06 single point with band energies (9 atoms, 135 k-points, bands at 6 k-points): 11 s on 16 vCPUs (AMD EPYC).", "r²SCAN+SOC single point with band energies (9 atoms, 135 k-points, with a search for the band edges over many further k-points): 8 s on 16 vCPUs (AMD EPYC).", "Together these used 5.1 vCPU-minutes.", "Of these, the runs added for a study of the band edges with spin–orbit coupling (methods run: r²SCAN+SOC) used 2.1 vCPU-minutes.", "A calculation may also rest on runs that weren't added for it."]}}